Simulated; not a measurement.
{"material": "amorphous SiO₂/largely crystalline HfO₂ with an oxide layer of 50% Pa and 50% Ta, at 3.6×10¹⁴ cations/cm²", "family": "thinner and thicker dipole layers between amorphous silica and largely crystalline hafnia", "design": {"dopant": "Ta", "codopant": "Pa", "share": 50, "cations": 4}, "added_cations_1e14_per_cm2": {"Pa": 1.81, "Ta": 1.81}, "method": "Learned potentials made this structure. NEP89 quenched the two films, and PET-MAD relaxed them, and then, with every mass set to 25 u, melted the middle of the stack at 5000 K, held it at 3200 K for 4.5 ps, cooled it to 1400 K in 9 ps and then to 100 K, and relaxed it. r²SCAN at 500 eV (PAW, Γ point, dipole correction) then relaxed it for up to 12 steps, towards 0.12 eV/Å. Atoms tagged 0 stayed where the potentials put them, and those tagged 2 moved as one body. The undoped stacks' and crystalline oxides' values were calculated beforehand in the DFT code, with the same PAW files. A threshold shift is the vacuum step of a blank, which is the same stack with a layer of HfO₂, less this stack's. The blank's layer has as many cations as this one. What HSE06 adds to the blank is taken from a blank with eight. No cell was tested for whether bonds still join the silica to the hafnia.", "check_against_measurements": "At this dose the method failed its check. With La, Al and Y, mean shifts from the blank were 0.165 V off, where predicting no shift gives 0.166, though the three came out in the measured order. From the stack with no layer, which wasn't the check's zero, they were 0.05 V off. The measured values were interpolated or scaled from other doses, and the other elements and quantities are unchecked at this one. No measured shift was compared for Pa. Measured with Ta alone, in other stacks: about +0.1 V from a cap of unknown dose (Sato et al., VLSI Symposium 2008).", "limits": "There is no silicon channel, gate metal or fixed charge, and the layer was put at the interface by hand. The potentials have no explicit long-range electrostatics. PET-MAD's energies favour large dipoles more than r²SCAN's do, so it probably exaggerates differences between layers. The slab's free faces can set its gap. The melt's height is fixed by an assumed volume for each oxide, which the added thickness mostly repeats.", "note": "This is one small glass. Its step scatters from glass to glass by 0.6 to 1.2 V, depending on the layer, so only the mean of many is a prediction. A state's shares are as the DFT code divides it among the atoms, and another division would give other shares.", "zero_of_the_shifts": "The blank only adds HfO₂ to HfO₂, which should shift nothing, yet its vacuum step lies 0.21 ± 0.05 V from that of the stack with no layer, for an unknown cause. So the zero of these shifts is unsure by about that much, and those from the blank were mostly more negative than the measured ones.", "threshold_shift_of_all_cells_V": {"mean": -0.216, "standard_error": 0.064, "cells": 125, "mean_from_the_stack_with_no_layer": -0.003}, "r2SCAN": {"vacuum_step_hafnia_less_silica_eV": -1.466, "slab_gap_eV": 2.75, "highest_filled_state_shares": {"O": 0.96, "Si": 0.0, "Hf": 0.04, "Pa": 0.0, "Ta": 0.0}, "lowest_empty_state_shares": {"O": 0.1, "Si": 0.0, "Hf": 0.01, "Pa": 0.88, "Ta": 0.0}, "threshold_shift_V": -0.172, "largest_force_left_eV_per_angstrom": 0.476, "dopants": {"Pa": {"effective_coordination_number": 5.49, "oxygen_bond_angstrom": 2.201, "share_of_its_oxygens_on_Si": 0.15, "share_of_its_oxygens_on_Hf": 0.85}, "Ta": {"effective_coordination_number": 4.73, "oxygen_bond_angstrom": 1.911, "share_of_its_oxygens_on_Si": 0.2, "share_of_its_oxygens_on_Hf": 0.7}}, "Si_O_Si_bridges": 45, "oxygens_on_one_Si": 6, "O_O_bonds": 0}, "HSE06_on_that_structure": {"vacuum_step_hafnia_less_silica_eV": -1.612, "slab_gap_eV": 4.249}, "structure_from_the_learned_potentials": {"cell_angstrom": [10.5, 10.5, 28.0], "elements": "O O Si O Si O Si O O O O Si O Si O O Si O O O O O O Si O O O O Si O O O Si Si Si O O Si O O Si O Si O O Si Si O O Si O Si Si O Si Si O O O O O O O O O O O Si O O Si Si O O Hf Hf O O O Hf Hf O O O O Hf Hf O Hf O Hf Hf O O O O O O O Hf Hf O O O O O O O O O Hf Hf O O O Hf Hf O O Hf O Hf O O O O Hf O Hf Hf O Hf Hf O O O O O Hf O Hf O O O O Pa Pa O O O Ta O O O O O Ta O", "tags": "00001100111011010101000000110000100001011011001110101111010001100100101011122122111212212221211121221111211112211212122221222111222112221212122111111111111111", "positions_angstrom": [[2.664, 7.051, 7.367], [5.564, 3.476, 7.838], [6.219, 0.589, 6.868], [2.446, 10.055, 8.778], [4.202, 4.369, 11.722], [6.995, 10.258, 10.167], [6.163, 3.412, 6.337], [1.375, 8.033, 5.334], [0.236, 1.414, 12.143], [6.646, 6.716, 9.951], [9.922, 7.94, 12.17], [8.824, 4.387, 7.156], [4.828, 5.882, 11.699], [6.432, 2.353, 11.996], [7.292, 1.156, 7.98], [0.773, 5.855, 11.163], [5.41, 6.345, 5.844], [4.053, 7.212, 9.657], [6.736, 7.254, 5.535], [0.236, 10.436, 9.934], [0.376, 8.959, 7.585], [8.032, 5.595, 7.835], [9.531, 3.603, 8.396], [0.558, 3.048, 8.418], [3.46, 4.846, 8.416], [6.916, 9.828, 6.133], [5.292, 3.429, 12.618], [6.566, 2.356, 10.366], [0.179, 8.973, 5.987], [4.008, 6.889, 5.15], [3.392, 2.081, 8.438], [5.607, 4.732, 5.52], [1.149, 5.029, 12.491], [7.649, 8.38, 6.326], [3.836, 6.4, 8.294], [9.908, 4.815, 6.015], [5.872, 1.86, 5.871], [10.466, 1.384, 10.573], [5.21, 6.528, 7.443], [1.05, 8.057, 9.956], [9.059, 3.444, 13.571], [7.77, 8.082, 7.936], [5.275, 7.132, 10.731], [9.23, 6.874, 9.821], [9.162, 8.438, 5.688], [3.307, 0.58, 7.816], [7.905, 6.81, 8.92], [1.86, 2.84, 14.79], [1.254, 6.037, 13.764], [0.934, 4.253, 5.909], [2.659, 4.374, 12.275], [4.21, 3.451, 8.702], [7.469, 1.214, 9.601], [5.201, 9.95, 14.427], [1.011, 9.366, 9.028], [6.477, 9.842, 11.66], [0.987, 2.714, 5.288], [4.302, 3.589, 10.32], [1.383, 4.032, 7.439], [1.86, 5.415, 5.276], [4.829, 0.07, 7.564], [0.869, 2.636, 9.946], [8.934, 1.608, 10.124], [2.594, 0.757, 6.361], [7.766, 3.491, 6.356], [7.867, 2.872, 12.608], [0.278, 0.039, 5.48], [2.464, 6.873, 5.747], [5.42, 8.587, 11.458], [0.528, 1.597, 7.669], [10.456, 7.228, 10.833], [1.073, 1.298, 6.14], [9.497, 7.255, 14.807], [10.333, 4.087, 12.781], [6.515, 5.284, 18.668], [2.447, 8.695, 22.43], [0.976, 8.698, 21.036], [9.74, 1.48, 17.079], [8.947, 8.706, 20.829], [2.449, 1.693, 22.429], [9.339, 8.403, 18.519], [7.513, 4.392, 17.074], [2.324, 2.349, 17.928], [1.301, 10.446, 22.85], [4.407, 3.229, 16.502], [2.448, 5.191, 22.427], [10.365, 3.444, 21.314], [9.127, 3.244, 18.667], [7.702, 5.196, 22.413], [3.746, 6.944, 22.799], [5.111, 6.945, 21.324], [1.121, 0.773, 17.72], [3.745, 10.444, 22.804], [5.432, 3.518, 19.158], [5.372, 5.928, 14.678], [7.993, 9.666, 15.172], [8.948, 1.695, 20.831], [0.126, 8.346, 16.976], [0.98, 5.194, 21.031], [5.109, 10.445, 21.326], [2.401, 3.73, 16.35], [7.825, 9.794, 18.34], [5.129, 10.416, 19.202], [0.37, 7.25, 19.269], [3.693, 8.699, 20.843], [1.681, 0.315, 15.905], [3.039, 7.391, 17.676], [4.364, 0.592, 16.535], [2.239, 9.987, 18.688], [6.223, 8.696, 21.03], [5.112, 3.444, 21.323], [9.297, 3.51, 16.574], [6.591, 2.11, 15.091], [6.225, 1.693, 21.037], [5.335, 6.958, 19.297], [10.366, 6.945, 21.312], [2.26, 8.174, 19.203], [8.998, 6.948, 22.782], [6.555, 10.443, 22.848], [7.7, 8.696, 22.415], [8.951, 5.197, 20.828], [0.875, 1.227, 14.002], [1.301, 3.445, 22.85], [8.996, 10.448, 22.792], [3.697, 1.692, 20.843], [10.142, 10.467, 19.151], [6.443, 0.198, 15.783], [9.668, 2.368, 14.648], [7.703, 1.694, 22.419], [10.363, 10.448, 21.316], [3.745, 3.441, 22.799], [6.154, 8.702, 18.636], [8.507, 1.357, 18.718], [6.225, 5.196, 21.029], [6.556, 3.449, 22.844], [1.304, 6.942, 22.845], [2.796, 5.644, 15.861], [8.996, 3.447, 22.785], [4.369, 7.026, 16.134], [3.697, 5.191, 20.843], [4.73, 1.795, 18.183], [0.979, 1.696, 21.034], [6.557, 6.947, 22.843], [2.949, 8.319, 15.13], [5.587, 8.61, 16.767], [6.076, 4.121, 15.294], [0.925, 6.923, 15.602], [7.781, 7.137, 18.51], [2.729, 0.46, 13.541], [6.032, 0.802, 12.318], [3.436, 10.166, 15.031], [7.666, 9.268, 12.553], [0.408, 4.66, 16.558], [5.345, 5.612, 17.168], [0.0, 9.885, 14.07], [8.356, 4.427, 14.681], [9.069, 8.801, 13.774], [6.69, 1.491, 17.666]]}, "structure_after_r2SCAN": {"cell_angstrom": [10.5, 10.5, 28.0], "elements": "O O Si O Si O Si O O O O Si O Si O O Si O O O O O O Si O O O O Si O O O Si Si Si O O Si O O Si O Si O O Si Si O O Si O Si Si O Si Si O O O O O O O O O O O Si O O Si Si O O Hf Hf O O O Hf Hf O O O O Hf Hf O Hf O Hf Hf O O O O O O O Hf Hf O O O O O O O O O Hf Hf O O O Hf Hf O O Hf O Hf O O O O Hf O Hf Hf O Hf Hf O O O O O Hf O Hf O O O O Pa Pa O O O Ta O O O O O Ta O", "tags": "00001100111011010101000000110000100001011011001110101111010001100100101011122122111212212221211121221111211112211212122221222111222112221212122111111111111111", "positions_angstrom": [[2.664, 7.051, 7.367], [5.564, 3.476, 7.838], [6.219, 0.589, 6.868], [2.446, 10.055, 8.778], [4.337, 4.256, 11.723], [7.139, 10.141, 10.161], [6.163, 3.412, 6.337], [1.375, 8.033, 5.334], [0.338, 1.276, 12.07], [6.71, 6.662, 9.949], [10.006, 7.555, 12.184], [8.824, 4.387, 7.156], [4.931, 5.779, 11.694], [6.561, 2.199, 11.998], [7.292, 1.156, 7.98], [0.88, 5.644, 11.0], [5.41, 6.345, 5.844], [4.09, 7.158, 9.683], [6.736, 7.254, 5.535], [0.21, 10.344, 9.899], [0.376, 8.959, 7.585], [8.032, 5.595, 7.835], [9.531, 3.603, 8.396], [0.558, 3.048, 8.418], [3.46, 4.846, 8.416], [6.916, 9.828, 6.133], [5.408, 3.265, 12.602], [6.607, 2.222, 10.377], [0.179, 8.973, 5.987], [4.008, 6.889, 5.15], [3.392, 2.081, 8.438], [5.607, 4.732, 5.52], [1.269, 4.86, 12.362], [7.649, 8.38, 6.326], [3.836, 6.4, 8.294], [9.908, 4.815, 6.015], [5.872, 1.86, 5.871], [10.51, 1.31, 10.512], [5.21, 6.528, 7.443], [1.116, 7.985, 9.959], [9.267, 3.198, 13.54], [7.77, 8.082, 7.936], [5.336, 7.045, 10.727], [9.303, 6.822, 9.752], [9.162, 8.438, 5.688], [3.307, 0.58, 7.816], [7.941, 6.8, 8.904], [2.147, 2.376, 14.586], [1.371, 5.889, 13.611], [0.934, 4.253, 5.909], [2.78, 4.211, 12.225], [4.21, 3.451, 8.702], [7.528, 1.121, 9.586], [5.32, 9.481, 14.2], [1.043, 9.301, 9.022], [6.628, 9.69, 11.651], [0.987, 2.714, 5.288], [4.417, 3.543, 10.296], [1.383, 4.032, 7.439], [1.86, 5.415, 5.276], [4.829, 0.07, 7.564], [0.894, 2.593, 9.93], [8.98, 1.58, 10.089], [2.594, 0.757, 6.361], [7.766, 3.491, 6.356], [7.998, 2.738, 12.602], [0.278, 0.039, 5.48], [2.464, 6.873, 5.747], [5.518, 8.491, 11.455], [0.528, 1.597, 7.669], [10.557, 7.038, 10.756], [1.073, 1.298, 6.14], [9.802, 7.003, 14.962], [10.467, 3.92, 12.718], [6.63, 4.71, 18.538], [2.39, 8.064, 22.139], [0.92, 8.067, 20.746], [9.79, 0.964, 16.834], [8.89, 8.075, 20.538], [2.392, 1.062, 22.138], [9.351, 7.88, 18.248], [7.724, 3.727, 17.096], [2.524, 1.764, 17.678], [1.244, 9.815, 22.56], [4.62, 2.699, 16.276], [2.391, 4.56, 22.136], [10.308, 2.813, 21.023], [9.617, 2.585, 18.625], [7.645, 4.565, 22.123], [3.689, 6.313, 22.509], [5.054, 6.314, 21.033], [1.21, 0.227, 17.512], [3.688, 9.813, 22.514], [5.454, 2.924, 18.907], [5.632, 5.488, 14.51], [8.054, 9.137, 15.183], [8.891, 1.064, 20.541], [0.63, 8.069, 17.107], [0.923, 4.563, 20.74], [5.052, 9.814, 21.036], [2.657, 3.208, 16.176], [7.855, 9.254, 18.198], [5.159, 9.822, 18.93], [0.206, 6.567, 18.995], [3.637, 8.068, 20.553], [1.832, -0.146, 15.693], [2.991, 6.716, 17.458], [4.476, 0.069, 16.291], [2.442, 9.606, 18.519], [6.166, 8.065, 20.74], [5.055, 2.813, 21.033], [9.563, 3.048, 16.536], [6.804, 1.672, 14.883], [6.168, 1.062, 20.746], [5.379, 6.336, 19.012], [10.31, 6.314, 21.022], [2.014, 7.738, 18.762], [8.941, 6.317, 22.491], [6.498, 9.812, 22.558], [7.643, 8.066, 22.125], [8.894, 4.566, 20.538], [1.067, 0.856, 13.831], [1.244, 2.814, 22.56], [8.94, 9.817, 22.501], [3.64, 1.061, 20.552], [10.182, 9.871, 18.891], [6.52, -0.194, 15.586], [9.929, 2.092, 14.552], [7.646, 1.063, 22.129], [10.306, 9.817, 21.026], [3.688, 2.81, 22.509], [6.186, 8.118, 18.444], [8.589, 0.776, 18.458], [6.168, 4.565, 20.739], [6.499, 2.818, 22.554], [1.247, 6.312, 22.554], [3.03, 5.088, 15.534], [8.939, 2.816, 22.494], [4.558, 6.457, 15.929], [3.64, 4.56, 20.553], [4.729, 1.196, 18.007], [0.922, 1.065, 20.744], [6.5, 6.316, 22.553], [3.086, 7.785, 15.005], [5.614, 8.062, 16.582], [6.302, 3.661, 15.203], [1.2, 6.397, 15.589], [7.82, 6.577, 18.227], [2.793, -0.12, 13.303], [6.213, 0.641, 12.343], [3.551, 9.632, 14.803], [7.826, 9.065, 12.517], [0.694, 4.203, 16.445], [5.548, 5.012, 16.938], [-0.038, 9.657, 13.94], [8.575, 4.092, 14.737], [9.176, 8.437, 13.748], [6.754, 0.921, 17.461]]}, "run_times": ["melt and quench of 2 cells with the learned potential PET-MAD, 64 runs (158 atoms): 1,996 to 6,061 s each on 4 vCPUs (AMD EPYC, Intel Xeon).", "r²SCAN relaxation, 128 runs (158 atoms): 222 to 3,724 s each on 16 vCPUs (AMD EPYC, Intel Xeon).", "HSE06 single point, 4 runs (158 atoms): 370 to 707 s each on 16 vCPUs (AMD EPYC, Intel Xeon)."]}